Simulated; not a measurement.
{"formula": "Cr2Mn5N2", "space_group": "C2/m", "property": "orbital make-up of the electronic states", "method": {"name": "r²SCAN, with Löwdin's projections of the states", "program": "our DFT code", "known_error": "In our tests on 61 crystals, our DFT code and VASP agreed within 0.05 eV on a centre and 1 point on a share nine times in ten, but another choice of orbitals often changes a share by 10 to 60% of itself, and typically moves a centre by 0.1 eV, or by 0.3 for an early metal's d and 0.7 for a metal's p."}, "notes": ["Our DFT code projects the states on free atoms' orbitals, made orthogonal by Löwdin's method, and our own script averages over energy, so counts and shares are approximate.", "A shell's centre is the mean energy of the middle 80% of its filled states, over all its element's atoms, and its marks are the means around their 10% and 90% points. Its count includes its share of the bonds, so a formally empty shell has one too.", "What a shell has below the lowest energy that is counted, as in the 2s bands of N, O and F, is left out, so its count can be short.", "Energies are from the Fermi level, and states are counted down to −12 eV. A shell may have gaps between its marks, so its centre is a mean and needn't be a level. Weight in a distant band can pull a mark far out, and the centre too.", "Densities of states are of both spins, and are converged to about 5%, except beside narrow peaks and in dips. Those at the Fermi level are averaged over about 0.1 eV, so beside a steep edge they take in its tail.", "The rest of the states lies in shells that aren't named, such as most elements' outer s, or in no orbital, as between the atoms. Most metals' empty p shells aren't projected on, so their neighbours' counts and shares take in part of that weight.", "The remaining notes are on the crystal's structure and ground state.", "r²SCAN can give a metal moments that are too large, or that the real one lacks, and can choose the wrong order.", "r²SCAN's large moments on Mn made several metals' volumes over 5% too large in our tests."], "caution": "The crystal's structure or ground state is in some doubt; see the notes after the results.", "values": {"filled_shells": {"Cr 3d": {"electrons_per_atom": 5.0, "centre_eV": -2.41, "lower_mark_eV": -4.7, "upper_mark_eV": -1.0}, "Mn 3d": {"electrons_per_atom": 5.5, "centre_eV": -3.18, "lower_mark_eV": -5.3, "upper_mark_eV": -1.3}, "N 2p": {"electrons_per_atom": 4.4, "centre_eV": -5.74, "lower_mark_eV": -7.4, "upper_mark_eV": -2.0}}, "states_at_the_fermi_level_per_eV_per_atom": 0.54, "mean_states_per_eV_per_atom_in_ranges_from_the_fermi_level": {"−1.5 to 0 eV": 0.49, "−0.3 to 0 eV": 0.58, "0 to 0.3 eV": 0.35, "0 to 1.5 eV": 0.76}, "shares_at_the_fermi_level_percent": {"Mn 3d": 52, "Cr 3d": 22, "N 2p": 5, "the rest": 21}, "states_at_the_fermi_level_per_eV_per_atom_of_its_element": {"Cr 3d": 0.53, "Mn 3d": 0.51, "N 2p": 0.13}}, "structure": {"cell": {"a": 8.601, "b": 4.09, "c": 6.459, "beta": 103}, "sites": [["Cr", "4i", 0.443, 0, 0.2933], ["Mn", "2a", 0, 0, 0], ["Mn", "4i", 0.1359, 0, 0.4218], ["Mn", "4i", 0.2799, 0, 0.8393], ["N", "4i", 0.2203, 0, 0.1503]], "relaxed_in": "r²SCAN", "starting_structure": "a calculated one from the Alexandria database"}, "ground_state": {"method": "r²SCAN", "program": "our DFT code", "energy_above_hull_meV_per_atom": 76, "magnetic_order": "antiferromagnetic", "kind_of_order_is_decided_in_this_method": false}, "notes_on_the_results": {"notes": ["Within 1.5 eV of the Fermi level the density of states, per eV and atom and averaged over about 0.1 eV, is highest (1.27) at +1.40 eV. Within 1.5 eV of the Fermi level it is lowest (0.22) at −0.55 eV.", "The remaining notes are on the crystal's structure and ground state.", "The magnetic order is undecided, since the lowest states are too close to rank with confidence."]}, "run_times": {"this_property": ["Our DFT code, r²SCAN single point with density of states (18 atoms, 10×10×10 k-mesh, 18×18×18 k-mesh for the density of states, spin-polarised): 3.9 min on 16 vCPUs (AMD EPYC)."]}}